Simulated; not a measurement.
{"formula": "Sc2IrAuC", "space_group": "P4/mmm", "property": "optical response and colour of a metal", "method": {"name": "r²SCAN", "program": "dft", "known_error": "In our tests on 21 metals, its reflectance near 633 nm missed the measured one by 4 percentage points in the median, but by 19 to 28 in copper, TiN and AuAl₂, and in an earlier test by 38 in VN."}, "notes": ["The spectrum is that of independent particles, without local fields or spin–orbit coupling. The free electrons' damping isn't calculated, but taken as 0.1 eV. The transitions between bands are smeared by 0.1 eV, and their lifetimes, which would smooth peaks and dips, are left out.", "A reflectance is a flat surface's at normal incidence, and the colour is that of its mirror reflection in daylight. They and ε are means over polarisations. The film is free-standing and has that mean ε, and the sunlight is AM1.5G. The sphere is far smaller than the wavelength, and a value for a range is a mean over photon energy. The dip is the lowest clear local minimum from 390 to 750 nm, and its place is only rough.", "r²SCAN puts the filled d bands of Au too high, so any transitions from them begin too low, in a true metal by some tenths of an eV.", "The lowest plasmon is taken as the first energy at which ε₁ rises through zero with an ε₂ under 2, or under 5 if that zero is sharp. The strongest peak of energy loss can lie far higher. Over 8 eV ε₁ often grazes zero, so the plasmon can be many eV wide, and another zero could have counted. Its energy hasn't been tested against measurement."], "structure": {"cell": {"a": 4.611, "c": 3.827}, "sites": [["Sc", "2e", 0, 0.5, 0.5], ["Ir", "1a", 0, 0, 0], ["Au", "1c", 0.5, 0.5, 0], ["C", "1b", 0, 0, 0.5]], "relaxed_in": "r²SCAN", "starting_structure": "a calculated one from the Alexandria database"}, "values": {"unscreened_plasma_energy_of_free_electrons_eV": 4.02, "least_unscreened_plasma_energy_over_polarisations_eV": 3.69, "polarisation_of_plasmon_and_onset": "across c", "lowest_plasmon_eV": 10.7, "interband_onset_eV": null, "reflectance_percent": {"450 nm": 38, "550 nm": 47, "633 nm": 48, "650 nm": 48}, "permittivity_at_633_nm": {"ε1": 0.06, "ε2": 14}, "dip_in_reflectance": {"wavelength_nm": 400, "reflectance_percent": 35}, "interband_ε2": {"0.5 eV": 51, "0.75 eV": 46, "1 eV": 27, "1.25 eV": 22, "1.5 eV": 17, "2 eV": 14, "3 eV": 8.8, "5 eV": 10}, "colour_CIELAB": {"L*": 74, "a*": -1, "b*": 9, "C*": 9}, "sunlight_absorbed_by_an_opaque_piece_percent": 47, "daylight_through_a_10_nm_film_percent": 34, "width_of_hyperbolic_range_eV": 0.0, "absorption_of_a_small_sphere_in_water_um2_per_um3": {"400 to 700 nm": 20, "700 to 1350 nm": 7.0}, "mean_interband_ε2_from_800_to_2500_nm": 32}, "ground_state": {"method": "r²SCAN", "program": "dft", "energy_above_hull_meV_per_atom": 82, "magnetic_order": "none"}, "notes_on_the_results": {"notes": ["The free electrons' plasma energy is 4.02 eV (4.2 across c and 3.7 along c). The plasmon is given for light polarised across c, where the crystal conducts best. That polarisation's ε₁ first rises through zero at 1.02 eV, but with an ε₂ of 17 that is too damped to count as a plasmon. The lowest zero that is sharp, or has little loss, is the plasmon at 10.70 eV.", "Up to 8 eV, the mean ε₂ of the transitions between bands has local peaks of 54 at 0.6 eV and 10 at 5.4 eV. For light polarised across c, the ε₂ of the transitions between bands is already over 1 at 0.3 eV, the lowest energy that is looked at, so no onset is given. A clear window, in which it stays under 1 just above the plasmon, is looked for only where the plasmon lies under 5 eV.", "At 633 nm, by axis, ε is 1.5 + 13i across c and −2.8 + 16i along c. Depending on the polarisation, it reflects 45% across c and 53% along c, a contrast of 9 points by the unrounded values.", "Between 0.5 and 5 eV, a small sphere of it in water absorbs with its most prominent peak at 4.43 eV, where its cross-section for each volume is 41 μm² per μm³ and ε is 1.2 + 7.1i for the polarisation that absorbs most. The sphere's plasmon needs ε₁ near −3.5 and a small ε₂.", "From 1.02 eV to 2.90 eV, ε₁ is negative for one polarisation and positive for another, and that is the widest of several such stretches. But to count as hyperbolic it has to be larger in size than ε₂ in both, and no such range is 0.05 eV wide. Within that stretch it comes nearest at 2.52 eV, where ε is 1.8 + 9.6i across c and −2.0 + 11i along c."]}, "run_times": {"this_property": ["r²SCAN single point with independent-particle optics (5 atoms, 700 k-points, 175-point k-mesh for the optics, 73 bands, k·p interpolation between the k-points): 29 s on 4 vCPUs (Intel Xeon)."]}}